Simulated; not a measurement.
{"formula": "Ca2MgAu2Al3", "space_group": "Cm", "property": "optical response and colour of a metal", "method": {"name": "r²SCAN", "program": "dft", "known_error": "In our tests on 21 metals, its reflectance near 633 nm missed the measured one by 4 percentage points in the median, but by 19 to 28 in copper, TiN and AuAl₂, and in an earlier test by 38 in VN."}, "notes": ["The spectrum is that of independent particles, without local fields or spin–orbit coupling. The free electrons' damping isn't calculated, but taken as 0.1 eV. The transitions between bands are smeared by 0.1 eV, and their lifetimes, which would smooth peaks and dips, are left out.", "A reflectance is a flat surface's at normal incidence, and the colour is that of its mirror reflection in daylight. They and ε are means over polarisations. The film is free-standing and has that mean ε, and the sunlight is AM1.5G. The sphere is far smaller than the wavelength, and a value for a range is a mean over photon energy. The dip is the lowest clear local minimum from 390 to 750 nm, and its place is only rough.", "r²SCAN puts the filled d bands of Au too high, so any transitions from them begin too low, in a true metal by some tenths of an eV.", "The lowest plasmon is taken as the first energy at which ε₁ rises through zero with an ε₂ under 2, or under 5 if that zero is sharp. The strongest peak of energy loss can lie far higher. Over 8 eV ε₁ often grazes zero, so the plasmon can be many eV wide, and another zero could have counted. Its energy hasn't been tested against measurement."], "structure": {"cell": {"a": 10.501, "b": 4.349, "c": 7.367, "beta": 90.88}, "sites": [["Ca", "2a", 0, 0, 0], ["Ca", "2a", 0.1313, 0, 0.5117], ["Mg", "2a", 0.4177, 0, 0.3132], ["Au", "2a", 0.2791, 0, 1], ["Au", "2a", 0.8457, 0, 0.5215], ["Al", "2a", 0.4154, 0, 0.7066], ["Al", "2a", 0.7099, 0, 0.8179], ["Al", "2a", 0.7196, 0, 0.2015]], "relaxed_in": "r²SCAN", "starting_structure": "a calculated one from the Open Quantum Materials Database"}, "values": {"unscreened_plasma_energy_of_free_electrons_eV": 4.39, "least_unscreened_plasma_energy_over_polarisations_eV": 3.97, "polarisation_of_plasmon_and_onset": "in the direction in which the crystal conducts best", "lowest_plasmon_eV": 12.54, "interband_onset_eV": null, "reflectance_percent": {"450 nm": 59, "550 nm": 53, "633 nm": 49, "650 nm": 50}, "permittivity_at_633_nm": {"ε1": 1.5, "ε2": 16}, "dip_in_reflectance": {"wavelength_nm": 630, "reflectance_percent": 49}, "interband_ε2": {"0.5 eV": 60, "0.75 eV": 42, "1 eV": 26, "1.25 eV": 19, "1.5 eV": 16, "2 eV": 17, "3 eV": 12, "5 eV": 4.1}, "colour_CIELAB": {"L*": 78, "a*": -2, "b*": -5, "C*": 6}, "sunlight_absorbed_by_an_opaque_piece_percent": 40, "daylight_through_a_10_nm_film_percent": 23, "width_of_hyperbolic_range_eV": 0.0, "absorption_of_a_small_sphere_in_water_um2_per_um3": {"400 to 700 nm": 15, "700 to 1350 nm": 7.0}, "mean_interband_ε2_from_800_to_2500_nm": 30}, "ground_state": {"method": "r²SCAN", "program": "dft", "energy_above_hull_meV_per_atom": 10, "magnetic_order": "none"}, "notes_on_the_results": {"notes": ["The free electrons' plasma energy is 4.39 eV (5.0 along b, 4.2 at 43° from c and 4.0 at 43° from a). The plasmon is given for light polarised in the direction in which the crystal conducts best. That polarisation's ε₁ first rises through zero at 1.79 eV, but with an ε₂ of 12 that is too damped to count as a plasmon. The lowest zero that is sharp, or has little loss, is the plasmon at 12.54 eV.", "Up to 8 eV, the mean ε₂ of the transitions between bands has a local peak of 20 at 2.3 eV. For light polarised in the direction in which the crystal conducts best, the ε₂ of the transitions between bands is already over 1 at 0.3 eV, the lowest energy that is looked at, so no onset is given. A clear window, in which it stays under 1 just above the plasmon, is looked for only where the plasmon lies under 5 eV.", "At 633 nm, by axis, ε is −2.4 + 16i along c, 2.7 + 19i along a and 4.1 + 14i along b. Depending on the polarisation, the reflectance runs from 43 to 53%, a contrast of 10 points.", "The absorption of a small sphere of it in water has no strong, clear peak between 0.5 and 5 eV, but rises to 117 μm² per μm³ by 5 eV. The sphere's plasmon needs ε₁ near −3.5 and a small ε₂.", "From 1.34 eV to 2.32 eV, ε₁ is negative for one polarisation and positive for another, and that is the widest of several such stretches. But to count as hyperbolic it has to be larger in size than ε₂ in both, and no such range is 0.05 eV wide. Within that stretch it comes nearest at 1.52 eV, where ε is −7.7 + 15i along b and 6.2 + 17i at 5° from a."]}, "run_times": {"this_property": ["r²SCAN single point with independent-particle optics (8 atoms, 360 k-points, 99 bands, k·p interpolation between the k-points): 2.6 min on 4 vCPUs (AMD EPYC)."]}}